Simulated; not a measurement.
{"film": "amorphous In–Ga oxide (In:Ga = 1:2)", "defect": "one Cl in place of an O", "series": "Cl atoms in place of O in amorphous In–Ga oxide (In:Ga = 1:2), from site to site", "method": "Plane-wave PAW DFT in our DFT code, at the one k-point (¼, ¼, ¼) and at the film's own fixed lattice. r²SCAN found the structures, with the middle of a smooth cutoff at 330 eV in the searches and then at 540 eV. HSE06, DD-PBE0 and HISS are single points at those structures, at 510 eV. DD-PBE0 has 1/ε∞ = 0.284 of exact exchange, by the film's calculated ε∞, and HISS is a double range-separated hybrid. An even number of electrons was relaxed without spin, and then tested for a lower magnetic state in r²SCAN, but not in the hybrids. \"HSE06, relaxed\" is no single point, but has each structure converged again in HSE06. At each charge DFT relaxed starting structures about the site. Where a first round of those gave a form of the wanted sort, with an even number of electrons, a learned potential proposed more. The lowest form of that sort was taken, which needn't be the lowest in the cell. Where hops were searched, it then settled, step by step, into any lower minimum that it reaches with its charge kept, either over less than 0.2 eV or, if that minimum is no hop away, by a way no higher than its lowest hop. The film wasn't annealed about it. At +1 it's the ion Cl⁻ at the chosen O's site, or within 2.5 Å of it. At −1, r²SCAN searched for a form that traps two further electrons on metals, of which one lies within 4.2 Å of that site or of the ion. Where there is none, or the level (+1/−1) lies over the conduction edge, it's a shallow donor as far as this search shows, and any such trap is at most metastable. Its starts had the ion at or beside its site, so that form and level are for an ion that has had no time to diffuse away. Parting into a neutral vacancy and a distant ion is often lower, and is estimated apart, where both were calculated. That adds the vacancy's formation energy to that of the added ion that is its cell's lowest in r²SCAN, with no interaction or barrier. Charge 0 wasn't searched, since all three traps of one electron that we tested gave it to the band in a larger cell. A formation energy has the Fermi level at the same method's conduction edge, counts Cl from ½Cl₂ and O from ½O₂ at rest, and has Kumagai and Oba's correction for a charge's images. A level (q/q′) is the Fermi level at which those charges' lowest forms tie. Unless they say otherwise, levels are counted from the same method's conduction edge in the perfect cell, with its atoms at rest, so a positive one is in the band. The valence edge is that cell's highest filled level, and a level under it means that the holes would rather be in the band. Two charges' forms may lie at different places, and what is calculated from both then includes the energy of that move. The edges are from a 2×2×2 mesh through Γ. Electrons that spread over more than a quarter of the atoms are the band's, and give no value. Atoms' charges and spins, lengths and harmonic wavenumbers are r²SCAN's, the last with all but the defect's own atoms held. A free energy adds the ideal gases, those atoms' modes and an O₂'s spin states, less the chosen O's three modes for each O of the film that those atoms include or replace, and no other change in the film's vibrations or edges. To see whether the glass itself had relaxed, each of r²SCAN's forms was undone and relaxed, which can miss a gain. A form one hop away wasn't, and may include one. It's the end of a hop that was recorded, and others may end lower. In, Ga and Zn count as bonded to O, F or N within 2.65, 2.35 and 2.5 Å, and to Cl within 0.35 more. Two anions are bonded within 2.1 Å, or 2.3 with Cl. A metal's count of O leaves out an added O₂. Its bond to O is broken or made if it passes that length by 0.15 Å on both sides. Coordinates are in Å from the middle of the defect's anions, or from the O that has most of a lone hole, as are a form's distances to the chosen site and to other forms. The film's change leaves out any atom that is added or taken out, with its bonds.", "film's_making": "The film is modelled by 8 cubic, periodic and stoichiometric cells of 180 atoms, with no surface and no hydrogen of their own. A learned potential cooled each from a melt, at 10 K/ps from 1,900 to 700 K, at no pressure. r²SCAN relaxed the cells to zero pressure, though a cube keeps a shear stress of about 1 GPa, and aged them: it put a vacancy (neutral, and +2) or a proton at each O, or a hydride beside each metal atom, relaxed, undid that and relaxed again, and kept any form that was over 0.04 eV lower with no O–O or metal–metal bond. A wider search can still find lower ones. A sputtered or ALD film isn't made so, and its structure may differ.", "known_errors": "At 30 sites of ten such defects in three compositions, r²SCAN's search was repeated with up to twice the starts and other random shakes. Of their 55 forms, 51 kept their energy within 0.05 eV. The other four differed by 0.3 to 0.5 eV (20 to 35% of r²SCAN's mean gap), two each way, so a search can miss a lower form. The two that fell were among the five traps beside F or Cl, so the level (+1/−1) may well be too high, there by 0.15 eV. In cells four times as large, relaxed again in r²SCAN at the lower cutoff and with no new search, 55 formation energies moved by 0.13 eV, and 39 levels by 0.12 (root mean squares; both about 9% of that gap). Those of charged added O, of two holes and of two trapped electrons moved by up to 0.5. At the same structures, 16 r²SCAN levels differed in VASP by 0.04 eV, and 47 formation energies by 0.08 (root mean squares; 3 and 6% of that gap). At 15 sites this defect's formation energy at +1 was higher there, by 0.13 eV (9%) on average, for a reason that we haven't traced. From each method's conduction edge, 27 two-electron levels of added O, and of N, F or Cl in an O's place, lay on average 0.60 eV higher in r²SCAN than in the RPA with G₀W₀'s edge, and 0.42 higher in HSE06 (20 and 14% of G₀W₀'s gap). DD-PBE0's and HISS's differed from the RPA's by 2 and 4% of it (root mean squares).", "lab_check": "No energy or level of this defect in an amorphous film was compared with a measurement, so those and their trends with composition are unchecked. In crystals, the enthalpies of making ZnCl₂, GaCl₃ and InCl₃ from their metals' oxides and Cl₂, with O₂ given off, were compared with measured ones, at 298 K and with r²SCAN's harmonic modes. HSE06's were 0.06 eV off for each Cl (a root mean square; 25% of these small enthalpies), within our bar of 0.2 eV, r²SCAN's 28%, DD-PBE0's 24% and HISS's 9%. HSE06's changes between metals were off by 12% of the measured changes, within our bar of 50%. None has dispersion, which would lower these open crystals, so errors may cancel there. HSE06's gap of amorphous InGaZnO₄ is 21% under measured ones, and DD-PBE0's and HISS's are 8 to 9% over.", "cell": {"atoms": "In24 Ga48 O108", "side_Å": 13.02, "film's_density_g/cm³": 5.82}, "site": "cell 1, site 165 (In2Ga), an O that was chosen at random, apart from its cell's others, though its defect then led to a lower form of the cell", "that_O_in_the_perfect_film": {"its_metals_(and_how_many_O_each_has)": "Ga at 1.81 Å (4 O), In at 2.13 Å (6 O), In at 2.32 Å (6 O)", "Bader_charge_e": -1.29, "electron's_potential_energy_over_the_mean_at_O_eV": 0.63, "atoms_within_3.5_Å_of_it_xyz": "O 0.00 0.00 0.00; Ga -1.44 -0.77 0.79; In -0.19 0.15 -2.12; In 1.61 0.63 1.55; O 0.90 -1.14 2.37; O 2.90 0.19 -0.14; O 0.31 2.26 1.84; O -2.38 0.59 1.74; O 1.74 -2.46 -0.21; O -2.63 -1.64 -0.47; O -2.20 0.77 -2.13; Ga 2.65 -1.23 -1.30; O -0.56 -1.88 -2.54; O 1.85 -0.27 -2.67; O -0.07 2.32 -2.38; O -1.71 -2.06 2.09"}, "cell's_gap_eV": {"r²SCAN": 2.05, "HSE06": 3.09, "DD-PBE0": 4.12, "HISS": 4.06, "HSE06, relaxed": 3.16}, "calculated_static_permittivity_in_the_correction": 12.8, "charges": [{"charge": "+1", "starting_structures": "25", "it_is": "a chloride ion", "its_anions": [{"atom": "Cl", "its_metals_(and_how_many_O_each_has)": "Ga at 2.20 Å (3 O), In at 2.56 Å (5 O), In at 2.82 Å (5 O)", "Bader_charge_e": -0.62}], "from_the_chosen_site_Å": 0.17, "film's_change": {"furthest_move": "In by 0.56 Å", "move_over_0.5_Å": "1 In"}, "atoms_within_3.5_Å_xyz": "Cl 0.00 0.00 0.00; Ga -1.73 -0.97 0.96; In -0.25 0.12 -2.55; In 1.93 0.59 1.97; O 2.91 0.09 0.02; O 1.00 -1.23 2.46; O 0.41 2.11 1.99; O -2.43 0.47 1.87; O 1.79 -2.56 -0.11; O -2.22 0.69 -2.10; Ga 2.65 -1.29 -1.21; O 1.86 -0.42 -2.64; O -0.08 2.25 -2.39; O -2.71 -1.82 -0.37; O -0.63 -1.92 -2.60; O -2.04 2.73 -0.07; Ga -0.56 3.31 0.97", "its_own_atoms'_wavenumbers_cm⁻¹": [317, 266, 140], "formation_energy_eV": {"r²SCAN": 1.36, "HSE06": 1.57, "DD-PBE0": 1.94, "HISS": 1.82, "HSE06, relaxed": 1.59}, "of_which_the_images'_correction_in_r²SCAN_eV": 0.11, "to_add_for_a_free_energy_eV": {"against": "1 bar of Cl₂ and 0.2 bar of O₂", "100 °C": -0.03}}, {"charge": "−1", "starting_structures": "48, of which 32 shared their charge with a band, or had no bond to hold it", "it_is": "a chloride ion, with two electrons trapped near it", "its_anions": [{"atom": "Cl", "its_metals_(and_how_many_O_each_has)": "Ga at 2.19 Å (3 O), In at 2.61 Å (5 O), In at 2.80 Å (5 O)", "Bader_charge_e": -0.63}], "trapped_electrons": {"of_the_highest_filled_level": "Ga with 3 O has 27% (and gains 0.81 e), Ga with 4 O has 13% (and gains 0.34 e)", "closest_of_those_metals": "Ga–Ga at 2.61 Å, against 3.27 in the perfect film"}, "from_the_chosen_site_Å": 0.16, "film's_change": {"furthest_move": "O by 1.72 Å", "move_over_0.5_Å": "2 O, 1 In and 1 Ga", "bonds_broken": "3 Ga–O", "bonds_made": "2 In–O"}, "atoms_within_3.5_Å_xyz": "Cl 0.00 0.00 0.00; Ga -1.91 -0.64 0.87; In -0.44 0.50 -2.53; In 1.89 0.79 1.92; O 1.02 -1.04 2.47; O 2.88 0.26 0.03; O -2.33 1.02 -1.62; O 0.47 2.39 1.80; O 1.85 -2.41 -0.07; Ga 2.59 -1.09 -1.21; O 1.71 -0.27 -2.61; O -0.80 -1.54 -2.63; O -2.56 0.87 1.70; O -2.83 -1.67 -0.38; O -1.85 -1.90 2.20", "its_own_atoms'_wavenumbers_cm⁻¹": [324, 261, 142], "trapped_electrons'_Kohn–Sham_level_from_the_conduction_edge_eV": {"r²SCAN": -0.48, "HSE06": -1.08, "DD-PBE0": -2.0, "HISS": -1.65, "HSE06, relaxed": -1.18}, "formation_energy_eV": {"r²SCAN": 3.14, "HSE06": 3.11, "DD-PBE0": 2.67, "HISS": 2.89, "HSE06, relaxed": 3.07}, "of_which_the_images'_correction_in_r²SCAN_eV": 0.08, "to_add_for_a_free_energy_eV": {"against": "1 bar of Cl₂ and 0.2 bar of O₂", "100 °C": -0.03}}], "between_the_charges'_forms_in_r²SCAN_Å": {"+1 and −1": 0.2}, "levels_from_the_conduction_edge_eV": {"(+1/−1)": {"r²SCAN": 0.89, "HSE06": 0.77, "DD-PBE0": 0.37, "HISS": 0.53, "HSE06, relaxed": 0.74}}, "stablest_of_these_charges_at_the_conduction_edge,_before_any_hop": {"r²SCAN": "+1", "HSE06": "+1", "DD-PBE0": "+1", "HISS": "+1", "HSE06, relaxed": "+1"}, "those_methods_agree_on_it": true, "notes": ["Adding this defect and undoing it lowered the cell by 0.46 eV in r²SCAN, so the search began again from the lower cell, in which the chosen O may have moved, and all values are counted from that.", "At charge −1, in r²SCAN, the highest filled level lies within 0.55 eV of the conduction edge, so in a larger cell the band may take its electrons.", "In r²SCAN, HSE06, DD-PBE0, HISS and relaxed HSE06 it's a shallow donor here, unless the ion can leave its site behind, and this form at −1 is at most metastable."], "note_on_the_runs": "A run of rough relaxations has up to four, with the time of all and the steps of the longest.", "run_times": ["rough r²SCAN relaxations of a search, in our DFT code, 112 runs (180 atoms): 58 to 2,007 s each on 4 vCPUs (AMD EPYC, Intel Xeon).", "relaxations with a learned potential, and not DFT, 3 runs (180 atoms): 3 to 8 s each on one shared H100.", "r²SCAN relaxation and single point, in our DFT code, 7 runs (180 atoms): 194 to 412 s each on 8 vCPUs (AMD EPYC, Intel Xeon).", "single points in HSE06, DD-PBE0, HISS, with the search for lower states, in our DFT code, 5 runs (180 atoms): 39 to 52 s each on one H100.", "HSE06 relaxation and single point, in our DFT code, 5 runs (180 atoms): 23 to 37 s each on one H100.", "r²SCAN force constants by finite differences, in our DFT code, 6 runs (180 atoms): 208 to 840 s each on 8 vCPUs (AMD EPYC, Intel Xeon).", "the molecule Cl₂ in each method, with its modes, in our DFT code (2 atoms): 572 s on 8 vCPUs (Intel Xeon).", "the molecule O₂ in each method, in our DFT code (2 atoms): 44 s on one H200.", "rough r²SCAN relaxations of a search, in our DFT code (180 atoms): 9 s on one H200.", "single points in r²SCAN, HSE06, DD-PBE0, HISS, with the search for lower states, in our DFT code (180 atoms): 139 s on one H100.", "single points in HSE06, with the search for lower states, in our DFT code (180 atoms): 45 s on one H100.", "r²SCAN relaxation and single point, in our DFT code (180 atoms): 16 s on one H200."]}